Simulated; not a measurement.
{"formula": "Sc4NiC2", "space_group": "Cmcm", "property": "electric field gradients and quadrupole couplings", "method": {"name": "r²SCAN", "program": "our DFT code", "known_error": "In our tests on 74 crystals, none a known magnet or with a U, 83 quadrupole couplings lay typically 10% from the measured ones, but small ones can be far off, and in four salts with nearly degenerate d orbitals Fe's Mössbauer splittings were mostly 1.6 to 3 times too large."}, "notes": ["The gradients are for atoms at rest. Vzz is the tensor's principal value of largest size. A coupling is the size of eQVzz/h, for the isotope's tabulated quadrupole moment Q (Stone, IAEA, INDC(NDS)-0833, 2021). A site's number counts its element's sites in the structure's order.", "The gradient at Ni is less sure than the known error says. In our repeats of gradients over 0.3 × 10²¹ V/m² that passed our other checks, our DFT code's and VASP's sizes differed by over a quarter at 17 of 48 sites of Ni and 12 of 44 of Ir, against 4% of all others.", "The gradients are those of the magnetic state, whose order, uneven filling of the orbitals or slight distortion can give a site a gradient or an asymmetry that the structure's symmetry forbids. Where it makes a site's atoms differ, the largest is given. An NQR line leaves out the hyperfine field of that order, which would split it.", "The remaining notes are on the crystal's structure and ground state.", "r²SCAN can give a metal moments that are too large, or that the real one lacks, and can choose the wrong order."], "caution": "Some of these results are doubtful; see the notes after them.", "structure": {"cell": {"a": 3.381, "b": 10.995, "c": 11.751}, "sites": [["Sc", "4a", 0, 0, 0], ["Sc", "4c", 0, 0.4444, 0.25], ["Sc", "8f", 0, 0.2669, 0.6055], ["Ni", "4c", 0, 0.1199, 0.25], ["C", "8f", 0, 0.366, 0.0667]], "relaxed_in": "r²SCAN", "starting_structure": "a calculated one from the Alexandria database"}, "values": {"sites": {"Sc1": {"Vzz_1e21_V_per_m2": 8.15, "asymmetry": 0.05, "Vzz_axis": "at 90° to its shortest bond (to C)", "isotope": "45Sc", "quadrupole_coupling_size_MHz": 43.4, "highest_NQR_line_MHz": 9.29}, "Sc2": {"Vzz_1e21_V_per_m2": -6.99, "asymmetry": 0.56, "Vzz_axis": "along c", "isotope": "45Sc", "quadrupole_coupling_size_MHz": 37.2, "highest_NQR_line_MHz": 7.71}, "Sc3": {"Vzz_1e21_V_per_m2": -1.23, "asymmetry": 0.96, "Vzz_axis": "along a", "isotope": "45Sc", "quadrupole_coupling_size_MHz": 6.55, "highest_NQR_line_MHz": 1.26}, "Ni": {"Vzz_1e21_V_per_m2": -3.94, "asymmetry": 0.9, "isotope": "61Ni", "quadrupole_coupling_size_MHz": 15.4, "highest_NQR_line_MHz": 8.69}, "C": {"Vzz_1e21_V_per_m2": 0.72, "asymmetry": 0.57}}}, "ground_state": {"method": "r²SCAN", "program": "our DFT code", "energy_above_hull_meV_per_atom": 108, "magnetic_order": "ferromagnetic", "kind_of_order_is_decided_in_this_method": false}, "notes_on_the_results": {"notes": ["At Ni and C, a coarser mesh of k-points may change the gradient by up to a quarter, or by 0.04 × 10²¹ V/m² where it is small.", "Where the asymmetry is near 1, Vzz's sign and axis say little.", "The remaining notes are on the crystal's structure and ground state.", "The magnetic order is undecided, since the lowest states are too close to rank with confidence."]}, "run_times": {"this_property": ["Our DFT code, r²SCAN single point with electric field gradients, 2 runs (14 atoms, spin-polarised): 1.9 min (450 k-points) and 2.7 min (882 k-points) on 16 vCPUs (Intel Xeon)."]}}